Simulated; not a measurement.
{"title": "Bi in place of Si, by its depth in Cl-covered Si(001)-2×1", "sort": "surface segregation", "process": "epitaxy on Si from the vapour, or its doping, pretreatment or contamination", "equation": "Bi (deep) + Si (shallow) → Bi (shallow) + Si (deep)", "surface": "Cl-covered Si(001)-2×1: rows of dimers, eight to a cell. Each dangling bond bears Cl.", "series": [{"series": "surface segregation, as the dopant changes (crystal: Si; face: (001)-2×1; cover: Cl)", "what_changes": "the dopant", "here": "Bi"}, {"series": "surface segregation, as the cover changes (dopant: Bi; crystal: Si; face: (001)-2×1)", "what_changes": "the cover", "here": "Cl"}, {"series": "surface segregation, as the crystal changes (dopant: Bi; face: (001)-2×1; cover: Cl)", "what_changes": "the crystal", "here": "Si"}, {"series": "surface segregation, as the face changes (dopant: Bi; crystal: Si; cover: Cl)", "what_changes": "the face", "here": "(001)-2×1"}], "method": {"slab": "The slab has 14 atomic layers, and was built at the bulk's r²SCAN+rVV10 lattice constants. Its lowest two layers are held, as is the underside's ending of H. The top's reconstruction and cover were chosen, and weren't tested against others. The dopant was relaxed from the lattice's sites. No other form, such as an interstitial, was searched for. For this record DFT relaxed all but the 64 held atoms of the slab's 272 (BiSi₂₂₃H₃₂Cl₁₆), in a periodic cell of 15.37 by 15.37 Å at 90° (2.36 nm²) that is 32.5 Å high.", "dft": "Plane-wave PAW DFT in our DFT code, with a cutoff of 510 eV (around which the plane waves fade out), the single k-point (0.25, 0.25), Gaussian smearing of 0.02 eV and a dipole correction. Each gas is one molecule in a box, at the same cutoff. Structures were converged on r²SCAN+rVV10's own forces, to 0.03 eV/Å unless a doubt says otherwise, by our optimiser, in which a learned potential only chooses the next point. Each energy is then a single point with a search for lower electronic states, magnetic ones included. The values in HSE06-D3(BJ), rev-vdW-DF2, RPBE and ωB97M-V are such single points on r²SCAN+rVV10's structures, and not those methods' own minima or saddles. RPBE has no dispersion term, so can put a state that dispersion binds, as it does a large adsorbed molecule, far too high.", "search": "Each slab was relaxed by DFT from the built lattice, with no search for rebuilt forms, so a lower form may exist.", "warnings": "The optimiser's points go through the program's interface for dynamics, which can warn of a trajectory's energy whenever the search jumps to an unrelated structure. A real change of electronic state at a given structure shows against its single point, and is then listed as a doubt."}, "known_errors": ["This sort of step missed our check against measurements. Against 6 measured segregation enthalpies on Si(001) and Ge(001), r²SCAN+rVV10 was off by 0.29 eV on average (53% of their mean size), and too low in 4. On the same structures the error was 0.30 eV (53%) in HSE06-D3(BJ), 0.26 eV (47%) in rev-vdW-DF2, 0.28 eV (51%) in RPBE. Of 9 differences over 0.3 eV between those cases, r²SCAN+rVV10 had the right sign in 8, and was off by 0.39 eV (72%) on average. The references are all one laboratory's, from growth that may not have reached equilibrium, and no compound was checked.", "On our structures, mostly of non-metals, VASP's single points repeated 133 of r²SCAN+rVV10's barriers to 0.008 eV on average (1% of their mean size), and 159 reaction energies to 0.012 eV (1%). A finer k-mesh moved such values by under 0.01 eV on average (under 1%), and by 0.17 eV at most.", "Segregation energies can depend more on the k-mesh than that average, where the dopant gives a carrier. A dopant can also give its carrier to the surface's own states, and its energy then needn't have levelled off by the deep reference's layer.", "Energies are electronic ones, extrapolated to no smearing, with no zero-point, thermal or entropy terms and no spin–orbit coupling. They hold for this slab and coverage, and the slab's size wasn't varied for this case."], "values": [{"quantity": "segregation energy to the top atomic layer", "definition": "The neutral slab's energy with the Bi atom there, less that with it in the ninth atomic layer, so it's negative where the shallower site is favoured. There is one Bi atom to 236 Å² of the face, so neither state is the dilute bulk's. In a covered site the Bi atom starts bonded to that site's Cl.", "eV": {"r²SCAN+rVV10": -0.19, "HSE06-D3(BJ)": -0.07, "rev-vdW-DF2": -0.27, "RPBE": -0.36}, "agreement": "The slab's 3 methods with dispersion agree on the sign, and span 0.20 eV, or 105% of r²SCAN+rVV10's value. RPBE, without dispersion, has the same sign as r²SCAN+rVV10."}, {"quantity": "segregation energy to the second atomic layer", "definition": "As for the value before, at this site.", "eV": {"r²SCAN+rVV10": -0.27, "HSE06-D3(BJ)": -0.21, "rev-vdW-DF2": -0.26, "RPBE": -0.2}, "agreement": "The slab's 3 methods with dispersion agree on the sign, and span 0.06 eV, or 22% of r²SCAN+rVV10's value. RPBE, without dispersion, has the same sign as r²SCAN+rVV10."}, {"quantity": "segregation energy to the third atomic layer (between the dimer rows)", "definition": "As for the value before, at this site.", "eV": {"r²SCAN+rVV10": -0.17, "HSE06-D3(BJ)": -0.15, "rev-vdW-DF2": -0.15, "RPBE": -0.15}, "agreement": "The slab's 3 methods with dispersion agree on the sign, and span 0.02 eV, or 12% of r²SCAN+rVV10's value. RPBE, without dispersion, has the same sign as r²SCAN+rVV10."}, {"quantity": "segregation energy to the third atomic layer (under a dimer row)", "definition": "As for the value before, at this site.", "eV": {"r²SCAN+rVV10": 0.02, "HSE06-D3(BJ)": 0.05, "rev-vdW-DF2": 0.01, "RPBE": 0.06}, "agreement": "The slab's 3 methods with dispersion agree on the sign, and span 0.04 eV."}, {"quantity": "segregation energy to the fourth atomic layer (between the dimer rows)", "definition": "As for the value before, at this site.", "eV": {"r²SCAN+rVV10": -0.2, "HSE06-D3(BJ)": -0.18, "rev-vdW-DF2": -0.19, "RPBE": -0.19}, "agreement": "The slab's 3 methods with dispersion agree on the sign, and span 0.02 eV, or 10% of r²SCAN+rVV10's value. RPBE, without dispersion, has the same sign as r²SCAN+rVV10."}, {"quantity": "segregation energy to the fourth atomic layer (under a dimer row)", "definition": "As for the value before, at this site.", "eV": {"r²SCAN+rVV10": 0.12, "HSE06-D3(BJ)": 0.11, "rev-vdW-DF2": 0.11, "RPBE": 0.1}, "agreement": "The slab's 3 methods with dispersion agree on the sign, and span 0.01 eV, or 8% of r²SCAN+rVV10's value. RPBE, without dispersion, has the same sign as r²SCAN+rVV10."}, {"quantity": "segregation energy to the sixth atomic layer", "definition": "As for the value before, at this site.", "eV": {"r²SCAN+rVV10": 0.01, "HSE06-D3(BJ)": 0.02, "rev-vdW-DF2": 0.0, "RPBE": 0.0}, "agreement": "The slab's 3 methods with dispersion span 0.02 eV."}, {"quantity": "segregation energy to the top atomic layer, with that site's Cl gone to the gas as ½ Cl₂", "definition": "The energy of the slab with a bare Bi atom in its top layer and of half a Cl₂ molecule, less that of the wholly covered slab with the Bi atom in the ninth atomic layer.", "eV": {"r²SCAN+rVV10": -0.1, "HSE06-D3(BJ)": -0.09, "rev-vdW-DF2": -0.22, "RPBE": -0.5}, "agreement": "The slab's 3 methods with dispersion agree on the sign, and span 0.13 eV. RPBE, without dispersion, has the same sign as r²SCAN+rVV10."}], "notes": ["HSE06-D3(BJ)'s values are less sure, since the program warned of the state “Bi in the third atomic layer (between the dimer rows)”, the state “Bi in the third atomic layer (under a dimer row)”, the state “Bi in the fourth atomic layer (between the dimer rows)”, the state “Bi in the fourth atomic layer (under a dimer row)”, the state “Bi in the sixth atomic layer” and the state “Bi in the ninth atomic layer” (gap may close)."], "states": {"about": "All of these are r²SCAN+rVV10's, unless a key names another method. An atom's number is its place in the cell, and a bonded neighbour is any atom within about 1.3 times the sum of the covalent radii, which at a saddle can be a mere contact. Bader's charges are left out where their basins were doubtful, and on a slab with covalent bonds between like atoms, where their signs can mislead. Löwdin's are on another scale, and are too positive by the electrons that their orbitals miss, as their mean shows. Atoms' moments are Hirshfeld's. A slab's gap and edges are those of the whole thin slab at its k-points, surface states and underside included, so they aren't the material's own. Those points omit Γ, so they can overstate even the slab's gap, and serve only to compare states. Where a molecule has no bound empty level, its LUMO is a state of its box. The dipole is the whole cell's, and is positive where its positive end is on top.", "each": [{"state": "Bi in the top atomic layer", "formula": "BiSi₂₂₃H₃₂Cl₁₆", "forms_relaxed_by_dft": 1, "bonded_neighbours_Å": {"Bi11": "Cl271 2.57, Si23 2.75, Si27 2.76, Si12 2.76"}, "loewdin_charges_e": {"Bi11": 0.51, "mean of all atoms": 0.04}, "moments_muB": {"cell": 1.0, "Cl271": 0.26, "Bi11": 0.14, "Si27": 0.14, "Si23": 0.13}, "gap_eV": {"r²SCAN+rVV10": 0.48, "HSE06-D3(BJ)": 0.81}, "band_edges_from_the_vacuum_eV": {"r²SCAN+rVV10": {"highest_filled": -5.94, "lowest_empty": -5.46}, "HSE06-D3(BJ)": {"highest_filled": -6.17, "lowest_empty": -5.36}}, "dipole_e_Å": -1.43, "positions_Å": "Bi11 8.27 7.69 25.04; Si12 10.99 7.69 24.56; Si23 7.76 5.67 23.25; Si27 7.76 9.71 23.24; Cl271 8.23 7.64 27.62"}, {"state": "Bi in the second atomic layer", "formula": "BiSi₂₂₃H₃₂Cl₁₆", "forms_relaxed_by_dft": 1, "bonded_neighbours_Å": {"Bi23": "Si11 2.69, Si7 2.69, Si38 2.71, Si39 2.71"}, "loewdin_charges_e": {"Bi23": 0.22, "mean of all atoms": 0.04}, "moments_muB": {"cell": 1.0, "Si38": 0.12, "Si7": 0.11}, "gap_eV": {"r²SCAN+rVV10": 0.18, "HSE06-D3(BJ)": 0.33}, "band_edges_from_the_vacuum_eV": {"r²SCAN+rVV10": {"highest_filled": -4.89, "lowest_empty": -4.71}, "HSE06-D3(BJ)": {"highest_filled": -4.94, "lowest_empty": -4.62}}, "dipole_e_Å": -1.07, "positions_Å": "Si7 8.62 3.53 24.74; Si11 8.61 8.00 24.74; Bi23 7.57 5.76 23.66; Si38 5.56 5.77 21.85; Si39 9.60 5.76 21.86"}, {"state": "Bi in the third atomic layer (between the dimer rows)", "formula": "BiSi₂₂₃H₃₂Cl₁₆", "forms_relaxed_by_dft": 1, "bonded_neighbours_Å": {"Bi38": "Si22 2.64, Si23 2.64, Si54 2.67, Si58 2.67"}, "loewdin_charges_e": {"Bi38": 0.28, "mean of all atoms": 0.04}, "moments_muB": {"cell": 1.0}, "gap_eV": {"r²SCAN+rVV10": 0.09, "HSE06-D3(BJ)": 0.18}, "band_edges_from_the_vacuum_eV": {"HSE06-D3(BJ)": {"highest_filled": -4.8, "lowest_empty": -4.62}}, "dipole_e_Å": -1.01, "positions_Å": "Si22 3.51 5.77 23.49; Si23 8.02 5.76 23.49; Bi38 5.77 5.77 22.10; Si54 5.77 3.62 20.51; Si58 5.76 7.91 20.51"}, {"state": "Bi in the third atomic layer (under a dimer row)", "formula": "BiSi₂₂₃H₃₂Cl₁₆", "forms_relaxed_by_dft": 1, "bonded_neighbours_Å": {"Bi39": "Si55 2.63, Si59 2.63, Si23 2.67, Si24 2.67"}, "loewdin_charges_e": {"Bi39": 0.27, "mean of all atoms": 0.04}, "moments_muB": {"cell": 1.0}, "gap_eV": {"r²SCAN+rVV10": 0.09, "HSE06-D3(BJ)": 0.18}, "band_edges_from_the_vacuum_eV": {"HSE06-D3(BJ)": {"highest_filled": -4.83, "lowest_empty": -4.65}}, "dipole_e_Å": -1.07, "positions_Å": "Si23 7.59 5.77 23.56; Si24 11.63 5.76 23.56; Bi39 9.61 5.77 21.82; Si55 9.61 3.61 20.32; Si59 9.61 7.93 20.32"}, {"state": "Bi in the fourth atomic layer (between the dimer rows)", "formula": "BiSi₂₂₃H₃₂Cl₁₆", "forms_relaxed_by_dft": 1, "bonded_neighbours_Å": {"Bi58": "Si74 2.66, Si75 2.66, Si42 2.66, Si38 2.66"}, "loewdin_charges_e": {"Bi58": 0.27, "mean of all atoms": 0.04}, "moments_muB": {"cell": 1.0}, "gap_eV": {"r²SCAN+rVV10": 0.08, "HSE06-D3(BJ)": 0.16}, "band_edges_from_the_vacuum_eV": {"HSE06-D3(BJ)": {"highest_filled": -4.82, "lowest_empty": -4.65}}, "dipole_e_Å": -1.03, "positions_Å": "Si38 5.76 5.53 22.26; Si42 5.77 9.84 22.26; Bi58 5.77 7.69 20.69; Si74 3.68 7.69 19.04; Si75 7.85 7.69 19.04"}, {"state": "Bi in the fourth atomic layer (under a dimer row)", "formula": "BiSi₂₂₃H₃₂Cl₁₆", "forms_relaxed_by_dft": 1, "bonded_neighbours_Å": {"Bi59": "Si75 2.62, Si76 2.62, Si43 2.62, Si39 2.63"}, "loewdin_charges_e": {"Bi59": 0.28, "mean of all atoms": 0.04}, "moments_muB": {"cell": 0.99}, "gap_eV": {"r²SCAN+rVV10": 0.07, "HSE06-D3(BJ)": 0.15}, "band_edges_from_the_vacuum_eV": {"HSE06-D3(BJ)": {"highest_filled": -4.85, "lowest_empty": -4.69}}, "dipole_e_Å": -1.07, "positions_Å": "Si39 9.61 5.53 21.98; Si43 9.61 9.84 21.98; Bi59 9.61 7.69 20.48; Si75 7.41 7.69 19.06; Si76 11.81 7.69 19.06"}, {"state": "Bi in the sixth atomic layer", "formula": "BiSi₂₂₃H₃₂Cl₁₆", "forms_relaxed_by_dft": 1, "bonded_neighbours_Å": {"Bi87": "Si102 2.62, Si71 2.63, Si75 2.63, Si103 2.64"}, "loewdin_charges_e": {"Bi87": 0.29, "mean of all atoms": 0.04}, "gap_eV": {"r²SCAN+rVV10": 0.03, "HSE06-D3(BJ)": 0.11}, "band_edges_from_the_vacuum_eV": {"HSE06-D3(BJ)": {"highest_filled": -4.77, "lowest_empty": -4.66}}, "dipole_e_Å": -1.1, "positions_Å": "Si71 7.64 3.63 19.38; Si75 7.64 7.91 19.38; Bi87 7.66 5.77 17.86; Si102 5.55 5.77 16.31; Si103 9.83 5.76 16.36"}, {"state": "Bi in the ninth atomic layer", "formula": "BiSi₂₂₃H₃₂Cl₁₆", "forms_relaxed_by_dft": 1, "bonded_neighbours_Å": {"Bi139": "Si122 2.63, Si151 2.63, Si155 2.63, Si123 2.64"}, "loewdin_charges_e": {"Bi139": 0.28, "mean of all atoms": 0.04}, "moments_muB": {"cell": 0.88}, "gap_eV": {"r²SCAN+rVV10": 0.04, "HSE06-D3(BJ)": 0.12}, "band_edges_from_the_vacuum_eV": {"HSE06-D3(BJ)": {"highest_filled": -4.86, "lowest_empty": -4.74}}, "dipole_e_Å": -1.27, "positions_Å": "Si122 5.54 7.69 15.29; Si123 9.84 7.68 15.34; Bi139 7.70 7.69 13.80; Si151 7.70 5.55 12.27; Si155 7.69 9.82 12.27"}, {"state": "Bi in the top atomic layer, without that site's Cl", "formula": "BiSi₂₂₃H₃₂Cl₁₅", "forms_relaxed_by_dft": 1, "bonded_neighbours_Å": {"Bi11": "Si23 2.70, Si27 2.70, Si12 2.76"}, "loewdin_charges_e": {"Bi11": 0.23, "mean of all atoms": 0.04}, "gap_eV": {"r²SCAN+rVV10": 1.31, "HSE06-D3(BJ)": 1.73}, "band_edges_from_the_vacuum_eV": {"r²SCAN+rVV10": {"highest_filled": -5.98, "lowest_empty": -4.67}, "HSE06-D3(BJ)": {"highest_filled": -6.28, "lowest_empty": -4.55}}, "dipole_e_Å": -1.06, "positions_Å": "Bi11 8.20 7.69 25.10; Si12 10.90 7.69 24.54; Si23 7.79 5.75 23.27; Si27 7.79 9.62 23.27"}, {"state": "Cl₂ in the gas", "formula": "Cl₂", "bonded_neighbours_Å": {"Cl1": "Cl2 1.99"}, "loewdin_charges_e": {"Cl1": 0.05, "mean of all atoms": 0.05}, "homo_lumo_gap_eV": {"r²SCAN+rVV10": 3.47, "HSE06-D3(BJ)": 4.75}}]}, "run_times": ["a run of our DFT code that needed more memory, 8 runs (272 atoms): 454 to 2,389 s each on 16 vCPUs (AMD EPYC, Intel Xeon).", "r²SCAN+rVV10 relaxation in our DFT code, with the learned potential PET-MAD choosing the steps, 8 runs (272 atoms): 515 to 2,418 s each on 32 vCPUs (AMD EPYC, Intel Xeon).", "r²SCAN+rVV10 single point in our DFT code, with a search for lower electronic states, 9 runs (271 to 272 atoms): 377 to 1,041 s each on 16 vCPUs (AMD EPYC, Intel Xeon).", "r²SCAN+rVV10 relaxation in our DFT code, with the learned potential PET-MAD choosing the steps (271 atoms): 267 s on 16 vCPUs (AMD EPYC).", "r²SCAN+rVV10 relaxation of a molecule in our DFT code, with the learned potential PET-MAD choosing the steps (2 atoms): 25 s on 8 vCPUs (AMD EPYC).", "r²SCAN+rVV10 single point of a molecule in our DFT code, with a search for lower electronic states (2 atoms): 19 s on 8 vCPUs (AMD EPYC).", "rev-vdW-DF2 single point in our DFT code, with a search for lower electronic states, 9 runs (271 to 272 atoms): 142 to 1,036 s each on 16 vCPUs (AMD EPYC, Intel Xeon).", "RPBE single point in our DFT code, with a search for lower electronic states, 9 runs (271 to 272 atoms): 231 to 1,900 s each on 16 vCPUs (AMD EPYC, Intel Xeon, Intel Xeon 6975P-C).", "HSE06-D3(BJ) single point in our DFT code, with a search for lower electronic states, 9 runs (271 to 272 atoms): 39 to 45 s each on one H100.", "ωB97M-V single point in our DFT code, with a search for lower electronic states (271 atoms): 154 s on one H100.", "rev-vdW-DF2 single point of a molecule in our DFT code, with a search for lower electronic states (2 atoms): 15 s on 8 vCPUs (Intel Xeon).", "RPBE single point of a molecule in our DFT code, with a search for lower electronic states (2 atoms): 8 s on 8 vCPUs (Intel Xeon).", "HSE06-D3(BJ) single point of a molecule in our DFT code, with a search for lower electronic states (2 atoms): 13 s on 8 vCPUs (Intel Xeon).", "ωB97M-V single point of a molecule in our DFT code, with a search for lower electronic states (2 atoms): 32 s on 8 vCPUs (Intel Xeon)."]}